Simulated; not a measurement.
{"title": "Diffusion of In through OsAl, by Os vacancies", "series": ["Guests in OsAl, on the Os site", "In in intermetallic compounds, on a host atom's site"], "method": "Plane-wave PAW DFT in our DFT code, in a neutral periodic cell of the ideal crystal, of fixed size, at 0 K, with no zero-point energy or spin–orbit coupling. The learned potential PET-MAD-S 1.6 proposed starting structures, and gives none of the values. r²SCAN relaxed them with quicker settings: a 2×2×2 k-mesh, a smearing of 0.2 eV, coarser grids, larger cores for a host's late metals, and plane waves that fade out around 390 eV. r²SCAN's energies are single points at those structures, on a 5×5×5 mesh (interpolated from a coarser one) with that cutoff at 570 eV and a search for lower electronic and magnetic states, and are extrapolated from a smearing of 0.1 eV to none. PBEsol, RPBE and optB86b-vdW gave single points on the coarse mesh, with spin only where r²SCAN has moments and with those structures stretched to each one's own lattice, and take r²SCAN's correction for the mesh.", "search": "The potential found 6 forms and tried 27 paths between them. r²SCAN then made 7 relaxations, screened the saddles that could matter by single points, and made 2 climbing-image elastic bands, from bent starts. No saddle's vibrations were calculated. The search allows one vacancy, within 5.4 Å of the guest, and at most one host atom on a wrong site, so it leaves out clusters of vacancies. This is diffusion through the perfect lattice, while in a real film grain boundaries are often much faster.", "definitions": "The migration barrier is the highest saddle of the lowest path found on which the guest can travel without end, over the defect's lowest form. The pair has to travel as a whole, so the vacancy must also get round the guest, or leave it and come back. A binding energy is positive where the two attract. The activation energies are the highest saddle over the lone guest on its site, with and without the cost of making the vacancy, and hold at low temperature while few guests are paired. But where a vacancy costs less than the binding energy, most guests on these sites are paired in equilibrium, so the one with equilibrium vacancies counts from the pair, and equals the migration barrier. Clusters aren't allowed for. A guest that prefers another sort of site has to pay that difference too. A removed host atom goes to a reservoir at either of two limits. Each is where the host meets that pure element (hexagonal close-packed Os; face-centred cubic Al) or, if that comes first, where the other element's vacancies cost nothing. Each method has its own limits, which are named as in r²SCAN. These are outer bounds, which ignore antisites, the host's other compounds and any that the guest would form. A relaxation volume is by how much the defect would swell a free crystal, and directions are on the conventional cell's three axes.", "known_errors": "Against measurements, the main method's activation energies with equilibrium vacancies, taken at a pure element's chemical potential or midway between the two and not at these records' narrower limits, were 51% off on average (2.25 eV, and at worst 101% too high, for Mo in MoSi₂) for 10 cases in TiC, ZrC, NbC, NiAl, MoSi₂, TiSi₂, CoSi₂ and TiN, and 9 were too high. That misses our mark for the values. The other functionals erred alike. The cell's size and the search's limits explain a part. The rest, which wasn't tested, is probably that real samples are off stoichiometry, and diffuse by clusters of defects or along boundaries. So diffusion in a real film may be many decades faster. The barrier wasn't checked apart from the other terms. In tests, a final mesh 1.6 times as dense moved 9 barriers by 0.01 eV on average (0.4% of their size, and 0.03 eV at most), and 21 vacancies' formation energies by 0.03 eV on average (1.4% of their size, and 0.13 eV at most). Cells of twice the size moved 14 barriers by 0.09 eV on average (3.0% of their size, and 0.39 eV at most), and 12 vacancies' formation energies by 0.07 eV on average (2.3% of their size, and 0.29 eV at most). VASP in our DFT code's place moved 7 barriers by 0.01 eV on average (0.3% of their size, and 0.02 eV at most), and 4 vacancies' formation energies by 0.01 eV on average (0.3% of their size, and 0.02 eV at most). The search can miss a lower path or form. Of 53 routes that a test searched again, twice as hard and with other potentials, 4 ended with a saddle or a resting form over 0.1 eV lower, and 2 with one that much higher, by up to 23% of the barrier. Binding energies are less sure in proportion. The denser mesh moved 7 of them by 0.03 eV on average (9% of their size, and 0.06 eV at most), and the larger cells moved 10 by 0.04 eV (10%, and 0.14 eV at most).", "doubts": ["Some of these results are doubtful; see the notes after them."], "host": {"name": "OsAl", "structure": "CsCl type", "space_group": "Pm-3m (221)", "r²SCAN lattice constants, Å": [2.998, 2.998, 2.998], "r²SCAN bulk modulus, GPa": 253, "supercell": "108 sites, at least 12.72 Å from their images", "formation energy, eV per atom": {"r²SCAN": -0.44, "PBEsol": -0.35, "RPBE": -0.36, "optB86b-vdW": -0.37}, "r²SCAN mean Bader charges, e": {"Os": -2.29, "Al": 2.29}, "r²SCAN chemical potentials, in eV from the pure elements'": {"Os-rich": {"Os": 0.0, "Al": -0.89}, "Al-rich": {"Os": -0.89, "Al": 0.0}}}, "values": {"migration barrier, eV": {"r²SCAN": 3.08, "PBEsol": 3.14, "RPBE": 2.88, "optB86b-vdW": 2.95}, "vacancy's formation energy, eV": {"against pure Os": {"r²SCAN": 1.46, "PBEsol": 1.39, "RPBE": 1.25, "optB86b-vdW": 1.36}, "Os-rich": {"r²SCAN": 1.46, "PBEsol": 1.39, "RPBE": 1.25, "optB86b-vdW": 1.36}, "Al-rich": {"r²SCAN": 0.57, "PBEsol": 0.69, "RPBE": 0.53, "optB86b-vdW": 0.63}}, "activation energy with equilibrium vacancies, eV": {"Os-rich": {"r²SCAN": 4.27, "PBEsol": 4.3, "RPBE": 3.89, "optB86b-vdW": 4.08}, "Al-rich": {"r²SCAN": 3.39, "PBEsol": 3.59, "RPBE": 3.17, "optB86b-vdW": 3.34}}, "binding energy of the lowest pair, eV": {"r²SCAN": 0.27, "PBEsol": 0.24, "RPBE": 0.25, "optB86b-vdW": 0.23}, "activation energy at a fixed concentration of vacancies, eV": {"r²SCAN": 2.81, "PBEsol": 2.91, "RPBE": 2.64, "optB86b-vdW": 2.71}, "r²SCAN binding energy of a pair 5.19 Å apart, partly with the quicker settings, eV": 0.12, "the path's highest hop that moves the guest": {"in which": "the guest moves 3.11 Å", "its top over the lowest pair, eV": {"r²SCAN": 2.18, "PBEsol": 2.16, "RPBE": 1.96, "optB86b-vdW": 2.04}}, "directions": "That barrier is for travel in all three dimensions.", "agreement": "r²SCAN, PBEsol, RPBE and optB86b-vdW put the migration barrier from 2.88 to 3.14 eV, a spread of 8% of r²SCAN's value."}, "rates": {"about": "Each is log₁₀ of a rate in s⁻¹, as ν exp(−E/kT) with that functional's energy. ν is 2.9 THz, the frequency in a sine-shaped well of the limiting hop's r²SCAN height, length and mass. That leaves out the entropy and the number of equivalent hops, which can add two or more decades, and an error of 0.1 eV is 0.75 decades at 400 °C.", "one pair's passages over the highest saddle": {"100 °C": {"r²SCAN": -29.1, "PBEsol": -30.0, "RPBE": -26.5, "optB86b-vdW": -27.3}, "400 °C": {"r²SCAN": -10.6, "PBEsol": -11.1, "RPBE": -9.1, "optB86b-vdW": -9.6}, "800 °C": {"r²SCAN": -2.0, "PBEsol": -2.3, "RPBE": -1.1, "optB86b-vdW": -1.4}}}, "the lowest form, in r²SCAN": {"form": "The guest is on a site of Os, 0.06 Å from its centre. Empty site: Os (3.1 Å from the guest).", "guest's nearest atoms' distances, Å": {"Al": [2.73, 2.73, 2.73, 2.73, 2.8, 2.8, 2.8, 2.8], "Os": [2.93, 2.93, 2.93, 2.93, 2.93]}, "guest's Bader charge, e": -0.26, "guest's Bader volume, Å³": 19.1, "guest's moment, μB": 0.0, "relaxation volume, Å³": 6.8, "atoms around the guest (x y z from it, Å)": "Al -1.60 1.60 -1.54; Al -1.60 -1.60 -1.53; Al 1.60 1.60 -1.54; Al 1.60 -1.60 -1.54; Al -1.60 1.60 1.64; Al -1.60 -1.60 1.64; Al 1.60 1.60 1.64; Al 1.60 -1.60 1.64; Os -2.93 0.00 0.08; Os 0.00 -2.93 0.08; Os 0.00 2.93 0.08; Os 2.93 0.00 0.08; Os 0.00 0.00 -2.93"}, "the highest saddle, in r²SCAN": {"on a hop in which": "an atom of Os moves 3.03 Å", "that atom's nearest atoms' distances, Å": {"Al": [2.4, 2.4, 2.42, 2.42]}, "guest's nearest atoms' distances, Å": {"Al": [2.75, 2.75, 2.75, 2.75, 2.76, 2.76, 2.76, 2.76], "Os": [2.9, 2.91, 2.97, 2.99, 2.99, 3.35]}, "guest's Bader charge, e": -0.17, "guest's Bader volume, Å³": 18.1, "guest's moment, μB": 0.0, "relaxation volume, Å³": 10.1, "atoms around the guest (x y z from it, Å)": "Al -1.77 -1.57 1.39; Al 1.77 -1.57 1.39; Al 1.61 -1.58 -1.57; Al -1.61 -1.58 -1.57; Al 1.59 1.57 1.61; Al -1.59 1.58 1.61; Al -1.56 1.62 -1.60; Al 1.56 1.62 -1.60; Os 0.00 -2.90 0.03; Os 0.00 2.91 0.05; Os 0.00 -0.01 -2.97; Os 2.99 0.06 -0.03; Os -2.99 0.06 -0.03; Os 0.00 -1.42 3.03"}, "path": {"about": "Energies here are r²SCAN's with the quicker settings, over form A, which is the lowest with the final ones. These hops can be repeated without end, and each round advances the guest by 2.12 Å along [0 1 -1] on average.", "forms": {"A": {"energy, eV": 0.0, "form": "The guest is on a site of Os, 0.06 Å from its centre. Empty site: Os (3.1 Å from the guest)."}, "B": {"energy, eV": 0.25, "form": "The guest is on a site of Os, 0.01 Å from its centre. Empty site: Os (4.2 Å from the guest)."}}, "hops": [{"from": "A", "to": "B", "in which": "an atom of Os moves 3.03 Å", "top, eV": 3.14}, {"from": "B", "to": "A", "in which": "an atom of Os moves 3.03 Å", "top, eV": 3.14}, {"from": "A", "to": "A", "in which": "the guest moves 3.11 Å", "top, eV": 2.12}]}, "notes_on_the_results": {"doubts": ["A host atom's hop limits the path, and atoms can take wrong sites well under its top. Cycles with two host atoms on wrong sites weren't tried, so the barrier is an upper bound."]}, "run_times": ["r²SCAN relaxation of the perfect supercell, in our DFT code (108 atoms): 31 s on 16 vCPUs (AMD EPYC).", "r²SCAN single points at the full cutoff, on the fine mesh with a search for lower electronic states, and on the coarse mesh, in our DFT code, 6 runs (107 to 108 atoms): 37 to 54 s each on one H100.", "single points in PBEsol, RPBE, optB86b-vdW, in our DFT code, 4 runs (107 to 108 atoms): 10 to 19 s each on one H100.", "relaxations of a reference crystal or molecule in each functional, in our DFT code, 8 runs (1 to 2 atoms): 6 to 25 s each on 8 vCPUs (AMD EPYC, AMD EPYC 9755, Intel Xeon 6975P-C).", "a search for forms and paths with the learned potential PET-MAD-S 1.6, which only proposes structures (107 atoms): 595 s on 8 vCPUs (AMD EPYC).", "a stretch of the search for the lowest path, which is many r²SCAN relaxations and elastic bands, in our DFT code (107 atoms): 43 s on one H100.", "a search for single sites' forms with the learned potential PET-MAD-S 1.6, which only proposes structures, 2 runs (107 to 108 atoms): 111 to 306 s each on 4 vCPUs (AMD EPYC, Intel Xeon).", "r²SCAN relaxations of one site, in our DFT code, 2 runs (107 to 108 atoms): 28 to 54 s each on 8 vCPUs (AMD EPYC, AMD EPYC 9755)."]}